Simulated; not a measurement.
{"formula": "CaScPu2O8", "space_group": "P2", "property": "electric field gradients and quadrupole couplings", "method": {"name": "r²SCAN+U (U = 1 eV on Pu)", "program": "dft", "known_error": "In our tests on 74 crystals, none a known magnet or with a U, 83 quadrupole couplings lay typically 10% from the measured ones, but small ones can be far off, and in four salts with nearly degenerate d orbitals Fe's Mössbauer splittings were mostly 1.6 to 3 times too large."}, "notes": ["The gradients are for atoms at rest. Vzz is the tensor's principal value of largest size. A coupling is the size of eQVzz/h, for the isotope's tabulated quadrupole moment Q (Stone, IAEA, INDC(NDS)-0833, 2021). A site's number counts its element's sites in the structure's order.", "Spin–orbit coupling is left out, which can move the gradients at and beside Pu. In our tests it moved some heavy elements' by next to nothing, and Bi's in Bi₂Se₃ by over half.", "The gradients are those of the magnetic state, whose order, uneven filling of the orbitals or slight distortion can give a site a gradient or an asymmetry that the structure's symmetry forbids. Where it makes a site's atoms differ, the largest is given. An NQR line leaves out the hyperfine field of that order, which would split it.", "The remaining notes are on the crystal's structure and ground state.", "r²SCAN+U can choose the wrong magnetic order, or give one to a crystal that really has none.", "With a U, an order of the f orbitals can distort a crystal far more than it really does."], "caution": "Some of these results are doubtful; see the notes after them.", "values": {"sites": {"Ca": {"Vzz_1e21_V_per_m2": 3.5, "asymmetry": 0.47, "isotope": "43Ca", "quadrupole_coupling_size_MHz": 3.46, "highest_NQR_line_MHz": 0.723}, "Sc": {"Vzz_1e21_V_per_m2": 1.79, "asymmetry": 0.48, "Vzz_axis": "at 50° to its shortest bond (to O)", "isotope": "45Sc", "quadrupole_coupling_size_MHz": 9.51, "highest_NQR_line_MHz": 1.99}, "Pu1": {"Vzz_1e21_V_per_m2": null}, "Pu2": {"Vzz_1e21_V_per_m2": null}, "O1": {"Vzz_1e21_V_per_m2": 4.48, "asymmetry": 0.12, "isotope": "17O", "quadrupole_coupling_size_MHz": 2.77, "highest_NQR_line_MHz": 0.829}, "O2": {"Vzz_1e21_V_per_m2": 5.11, "asymmetry": 0.17, "isotope": "17O", "quadrupole_coupling_size_MHz": 3.16, "highest_NQR_line_MHz": 0.944}, "O3": {"Vzz_1e21_V_per_m2": -4.43, "asymmetry": 0.34, "isotope": "17O", "quadrupole_coupling_size_MHz": 2.74, "highest_NQR_line_MHz": 0.805}, "O4": {"Vzz_1e21_V_per_m2": 3.48, "asymmetry": 0.73, "isotope": "17O", "quadrupole_coupling_size_MHz": 2.16, "highest_NQR_line_MHz": 0.596}}}, "structure": {"cell": {"a": 4.819, "b": 6.983, "c": 4.897, "beta": 92.3}, "sites": [["Ca", "1a", 0, 0, 0], ["Sc", "1a", 0, 0.5, 0], ["Pu", "1d", 0.5, 0.253, 0.5], ["Pu", "1d", 0.5, 0.7465, 0.5], ["O", "2e", 0.1977, 0.7313, 0.2106], ["O", "2e", 0.2032, 0.2667, 0.2136], ["O", "2e", 0.3101, 0.4925, 0.7032], ["O", "2e", 0.3282, 0.0089, 0.6845]], "relaxed_in": "r²SCAN+U (U = 1 eV on Pu)", "starting_structure": "a calculated one from the Alexandria database"}, "ground_state": {"method": "r²SCAN+U", "program": "dft", "energy_above_hull_meV_per_atom": 106, "magnetic_order": "ferromagnetic", "kind_of_order_is_decided_in_this_method": false}, "notes_on_the_results": {"notes": ["In 10²¹ V/m², Vzz comes out as −71.0 (asymmetry 0.28) at Pu1 and −66.8 (asymmetry 0.57) at Pu2. That isn't given as a value, since the f shell may be partly filled, and this calculation can't be relied on for which of its orbitals are filled.", "The remaining notes are on the crystal's structure and ground state.", "The crystal's structure is within 0.1 Å of space group Cmm2.", "The crystal's relaxation began in space group Cmmm with 12 atoms in the primitive cell, and didn't keep that symmetry.", "The ground state's moments on plutonium are the spins alone, without the orbital moments that spin–orbit coupling brings. The real moments on plutonium, and their order, may be quite different, or they may vanish.", "The magnetic order is undecided, since an order that lay near or below parallel spins in rougher runs has no final run on this structure.", "The electrons with a U may settle in several states, and this is the lowest that a search found in this cell."]}, "run_times": {"this_property": ["r²SCAN+U single point with electric field gradients (24 atoms, 120 k-points, spin-polarised): 2.5 min on 16 vCPUs (Intel Xeon)."]}}